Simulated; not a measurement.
{"formula": "Ge2TeS", "space_group": "P2_1/m", "property": "orbital make-up of the electronic states", "method": {"name": "r²SCAN, with Löwdin's projections of the states", "program": "our DFT code", "known_error": "In our tests on 61 crystals, our DFT code and VASP agreed within 0.05 eV on a centre and 1 point on a share nine times in ten, but another choice of orbitals often changes a share by 10 to 60% of itself, and typically moves a centre by 0.1 eV, or by 0.3 for an early metal's d and 0.7 for a metal's p."}, "notes": ["Our DFT code projects the states on free atoms' orbitals, made orthogonal by Löwdin's method, and our own script averages over energy, so counts and shares are approximate.", "A shell's centre is the mean energy of the middle 80% of its filled states, over all its element's atoms, and its marks are the means around their 10% and 90% points. Its count includes its share of the bonds, so a formally empty shell has one too.", "Energies are from the valence-band top, and states are counted down to −17 eV. A shell may have gaps between its marks, so its centre is a mean and needn't be a level. Weight in a distant band can pull a mark far out, and the centre too.", "The shares of the highest filled and the lowest empty state are means over any states that are degenerate with them. Those within 0.3 eV can differ, since a flatter band nearby can outweigh that state.", "The rest of the states lies in shells that aren't named, such as most elements' outer s, or in no orbital, as between the atoms.", "These states are calculated without spin–orbit coupling, which would split Te 5p."], "caution": "The crystal's structure or ground state is in some doubt; see the notes after the results.", "values": {"filled_shells": {"Ge 4s": {"electrons_per_atom": 1.9, "centre_eV": -7.29, "lower_mark_eV": -11.3, "upper_mark_eV": -1.5}, "Ge 4p": {"electrons_per_atom": 2.0, "centre_eV": null, "lower_mark_eV": null, "upper_mark_eV": -1.4}, "Te 5s": {"electrons_per_atom": 1.8, "centre_eV": -11.36, "lower_mark_eV": -12.7, "upper_mark_eV": -6.8}, "Te 5p": {"electrons_per_atom": 4.1, "centre_eV": -2.97, "lower_mark_eV": -7.0, "upper_mark_eV": -1.0}, "S 3p": {"electrons_per_atom": 4.5, "centre_eV": -3.76, "lower_mark_eV": -7.7, "upper_mark_eV": -1.4}}, "shares_within_0.3_eV_of_the_valence_band_top_percent": {"Te 5p": 48, "Ge 4s": 24, "Ge 4p": 14, "S 3p": 11, "Te 5s": 1, "the rest": 3}, "shares_within_0.3_eV_of_the_conduction_band_bottom_percent": {"Ge 4p": 75, "S 3p": 6, "Te 5s": 5, "Ge 4s": 4, "Te 5p": 3, "the rest": 7}, "shares_of_the_highest_filled_state_percent": {"Te 5p": 46, "Ge 4s": 28, "S 3p": 15, "Ge 4p": 8, "the rest": 2}, "shares_of_the_lowest_empty_state_percent": {"Ge 4p": 69, "S 3p": 10, "Ge 4s": 8, "Te 5p": 3, "Te 5s": 3, "the rest": 6}}, "structure": {"cell": {"a": 5.981, "b": 4.016, "c": 8.498, "beta": 98.33}, "sites": [["Ge", "2e", 0.226, 0.25, 0.4589], ["Ge", "2e", 0.2253, 0.25, 0.9159], ["Te", "2e", 0.7213, 0.25, 0.8564], ["S", "2e", 0.8316, 0.25, 0.3676]], "relaxed_in": "r²SCAN", "starting_structure": "a calculated one from the Alexandria database"}, "ground_state": {"method": "r²SCAN", "program": "our DFT code", "energy_above_hull_meV_per_atom": 106, "magnetic_order": "none"}, "notes_on_the_results": {"notes": ["Part of Ge 4p lies far down, among the s bands, which pull its lower mark down to −11.9 eV, and can pull its centre too, which comes out at −4.19 eV, so neither is given as a value.", "The remaining notes are on the crystal's structure and ground state.", "Without spin–orbit coupling, a narrow gap in r²SCAN of a compound of Sb, Te, Hg or Tl can be too wide as well as too narrow."]}, "run_times": {"this_property": ["Our DFT code, r²SCAN single point with density of states (8 atoms, 140 k-points, 980-point k-mesh for the density of states): 18 s on 16 vCPUs (AMD EPYC)."]}}